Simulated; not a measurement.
{"formula": "AgAuSn2", "space_group": "P2_1/m", "property": "Mössbauer parameters", "of": {"nucleus": "197Au"}, "method": {"name": "r²SCAN", "program": "dft", "known_error": "Those of linear gold(I) were 11 to 38% too small, and those of square-planar gold(III) up to 1.9 mm/s off, most of all where the measured one is near zero."}, "notes": ["Spin–orbit coupling is left out, which can move the gradients at and beside Au and Sn. In our tests it moved some heavy elements' by next to nothing, and Bi's in Bi₂Se₃ by over half.", "The line was fitted to shifts from −1.47 to +2.45 mm/s, so one outside that range may be further off.", "The remaining notes are on the crystal's structure and ground state.", "r²SCAN puts grey tin, the reference for Sn, about 0.1 eV per atom too far below white tin, the metal (against the real difference in Mehl et al., arXiv:2010.07168). So a metal's formation energy can be about 0.1 eV too high for each Sn atom, as our fit to measured intermetallics also finds, with a wide scatter. That changes its energy above the hull only where elemental Sn is a competing phase."], "values": {"sites": {"Au": {"isomer_shift_mm_per_s": null, "quadrupole_splitting_mm_per_s": 0.61, "Vzz_1e21_V_per_m2": 5.52, "asymmetry": 0.53, "Vzz_axis": "at 66° to its shortest bond (to Sn)"}}}, "structure": {"cell": {"a": 5.528, "b": 4.325, "c": 8.098, "beta": 113.01}, "sites": [["Ag", "2e", 0.2187, 0.25, 0.3033], ["Au", "2e", 0.1525, 0.25, 0.8057], ["Sn", "2e", 0.709, 0.25, 0.9358], ["Sn", "2e", 0.7652, 0.25, 0.4181]], "relaxed_in": "r²SCAN", "starting_structure": "a calculated one from the Alexandria database"}, "ground_state": {"method": "r²SCAN", "program": "dft", "energy_above_hull_meV_per_atom": 90, "magnetic_order": "none"}, "notes_on_the_results": {"notes": ["The parameters are for atoms at rest. Velocities are for the γ ray of 77.3 keV. The splitting has the sign of eQVzz, for the ground level's tabulated quadrupole moment Q of +547 mb (Stone, IAEA, INDC(NDS)-0833, 2021).", "At Au the isomer shift comes out as +2.87 mm/s.", "By Löwdin's projections in the DFT code, Au's d orbitals hold 9.63 electrons, and dxy + dx²−y² − (dxz + dyz)/2 − dz² is −0.01, with z along the axis of Vzz. These counts move charge from anions to cations, so they compare only between sites with like neighbours, and to about 0.03 electron. A positive imbalance makes Vzz more positive, but uneven p orbitals, which aren't counted, often outweigh it.", "The isomer shift is against a source in Pt, from the density at the nucleus by a straight line that is fitted to the measured shifts of 12 sites. It misses those by nearly a fifth of their range, so the shift isn't given as a value."]}, "run_times": {"this_property": ["r²SCAN single point with electric field gradients (8 atoms, 2,244 k-points): 55 s on 16 vCPUs (Intel Xeon).", "r²SCAN single point with electric field gradients on a coarser k-mesh as a check (8 atoms, 1,056 k-points): 3.3 min on 4 vCPUs (Intel Xeon).", "r²SCAN single point (8 atoms, 490 k-points): 13 s on 16 vCPUs (AMD EPYC).", "Together these used 31 vCPU-minutes."]}}